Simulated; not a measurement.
{"formula": "CuMnGaSe3", "space_group": "Cm", "property": "orbital make-up of the electronic states", "method": {"name": "r²SCAN, with Löwdin's projections of the states", "program": "our DFT code", "known_error": "In our tests on 61 crystals, our DFT code and VASP agreed within 0.05 eV on a centre and 1 point on a share nine times in ten, but another choice of orbitals often changes a share by 10 to 60% of itself, and typically moves a centre by 0.1 eV, or by 0.3 for an early metal's d and 0.7 for a metal's p."}, "notes": ["Our DFT code projects the states on free atoms' orbitals, made orthogonal by Löwdin's method, and our own script averages over energy, so counts and shares are approximate.", "A shell's centre is the mean energy of the middle 80% of its filled states, over all its element's atoms, and its marks are the means around their 10% and 90% points. Its count includes its share of the bonds, so a formally empty shell has one too.", "Energies are from the valence-band top, and states are counted down to −12 eV, or −17 for Ga 4s, Ga 4p and Se 4p. A shell may have gaps between its marks, so its centre is a mean and needn't be a level. Weight in a distant band can pull a mark far out, and the centre too.", "The shares of the highest filled and the lowest empty state are means over any states that are degenerate with them. Those within 0.3 eV can differ, since a flatter band nearby can outweigh that state.", "The rest of the states lies in shells that aren't named, such as most elements' outer s, or in no orbital, as between the atoms. At the lowest empty state it is so large that the named shells are a poor description. Most metals' empty p shells aren't projected on, so their neighbours' counts and shares take in part of that weight.", "These states are calculated without spin–orbit coupling, which would split Se 4p.", "The remaining notes are on the crystal's structure and ground state.", "r²SCAN can choose the wrong magnetic order, or give one to a crystal that really has none."], "caution": "The crystal's structure or ground state is in some doubt; see the notes after the results.", "structure": {"cell": {"a": 13.312, "b": 3.984, "c": 5.724, "beta": 115.42}, "sites": [["Cu", "2a", 0, 0, 0], ["Mn", "2a", 0.3331, 0, 0.3249], ["Ga", "2a", 0.6611, 0, 0.6381], ["Se", "2a", 0.1585, 0, 0.8938], ["Se", "2a", 0.5013, 0, 0.2332], ["Se", "2a", 0.8334, 0, 0.5933]], "relaxed_in": "r²SCAN", "starting_structure": "a calculated one, made by putting other elements into a structure from the Materials Project or the Crystallography Open Database and relaxing it with the learned potential PET-OMat"}, "values": {"filled_shells": {"Cu 3d": {"electrons_per_atom": 9.8, "centre_eV": -1.74, "lower_mark_eV": -3.5, "upper_mark_eV": -0.7}, "Mn 3d": {"electrons_per_atom": 5.3, "centre_eV": -3.37, "lower_mark_eV": -4.6, "upper_mark_eV": -1.7}, "Ga 4s": {"electrons_per_atom": 1.1, "centre_eV": -8.0, "lower_mark_eV": -14.3, "upper_mark_eV": -4.5}, "Ga 4p": {"electrons_per_atom": 1.7, "centre_eV": null, "lower_mark_eV": null, "upper_mark_eV": -2.3}, "Se 4p": {"electrons_per_atom": 4.8, "centre_eV": -3.67, "lower_mark_eV": -5.9, "upper_mark_eV": -1.1}}, "shares_within_0.3_eV_of_the_valence_band_top_percent": {"Cu 3d": 45, "Se 4p": 44, "Mn 3d": 6, "Ga 4p": 1, "the rest": 3}, "shares_within_0.3_eV_of_the_conduction_band_bottom_percent": {"Ga 4s": 25, "Se 4p": 19, "Mn 3d": 9, "Ga 4p": 8, "Cu 3d": 2, "the rest": 37}, "shares_of_the_highest_filled_state_percent": {"Se 4p": 48, "Cu 3d": 42, "Mn 3d": 8, "the rest": 2}, "shares_of_the_lowest_empty_state_percent": {"Ga 4s": 27, "Se 4p": 14, "Ga 4p": 7, "Mn 3d": 3, "Cu 3d": 1, "the rest": 48}}, "ground_state": {"method": "r²SCAN", "program": "our DFT code", "energy_above_hull_meV_per_atom": 22, "magnetic_order": "antiferromagnetic"}, "notes_on_the_results": {"notes": ["Part of Ga 4p lies far down, among the s bands, which pull its lower mark down to −13.8 eV, and can pull its centre too, which comes out at −6.58 eV, so neither is given as a value.", "The remaining notes are on the crystal's structure and ground state.", "Without a U, the gap in r²SCAN of a compound with moments on an open d shell can be several times too narrow."]}, "run_times": {"this_property": ["Our DFT code, r²SCAN single point with density of states (12 atoms, 120 k-points, 792-point k-mesh for the density of states, spin-polarised): 1.8 min on 16 vCPUs (AMD EPYC)."]}}